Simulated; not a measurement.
{"formula": "Na3Bi2MnSe6", "space_group": "P-1", "property": "band gap", "method": {"name": "HSE06, without phonons or spin–orbit coupling, but for the values that name the coupling", "program": "dft", "known_error": "In our tests on 44 magnetic insulators of 3d metals, HSE06 missed the measured gap, mostly an edge of absorption, by 0.7 eV on average, and was usually too wide."}, "notes": ["The least direct gap is taken within one spin.", "HSE06's band edges were sought on its k-mesh, at points where the ground state's bands lie at or near their edges, and where its own levels pointed to a narrower gap. So a place that symmetry doesn't fix is usually taken from those bands, and is only rough.", "HSE06 can hold up moments and open a false gap in a compound that is really a metal, as many with one d electron or a mixed valence are.", "That is with the moments along c, and is only an estimate, since a magnet's band edges may be other states in the two methods.", "Coordinates of k are in the reciprocal axes of the conventional cell.", "The remaining notes are on the crystal's structure and ground state.", "r²SCAN+rVV10 can choose the wrong magnetic order, or give one to a crystal that really has none."], "structure": {"cell": {"a": 7.031, "b": 7.04, "c": 7.282, "alpha": 80.47, "beta": 71.19, "gamma": 60.7}, "sites": [["Na", "1a", 0, 0, 0], ["Na", "2i", 0.3266, 0.3481, 0.9987], ["Bi", "2i", 0.1611, 0.6648, 0.5006], ["Mn", "1f", 0.5, 0, 0.5], ["Se", "2i", 0.0964, 0.3194, 0.7433], ["Se", "2i", 0.2803, 0.9988, 0.2787], ["Se", "2i", 0.4265, 0.7028, 0.7226]], "relaxed_in": "r²SCAN+rVV10", "starting_structure": "a calculated one from the Alexandria database"}, "values": {"band_gap_eV": 0.33, "gap_type": "indirect", "valence_top_at": "zone-boundary point k = (0, 0.5, 0)", "conduction_bottom_at": "near k = (0.29, 0.37, 0.38)", "least_direct_gap_eV": 0.55, "least_direct_gap_at": "near k = (0, 0.48, 0.11)", "band_gap_with_spin_orbit_eV": 0.31}, "ground_state": {"method": "r²SCAN+rVV10", "program": "dft", "energy_above_hull_meV_per_atom": 33, "band_gap_eV": 0.1, "band_gap_with_spin_orbit_eV": 0.08, "magnetic_order": "ferromagnetic"}, "notes_on_the_results": {"notes": ["Both edges belong to the majority spin.", "The gap with spin–orbit coupling is HSE06's, less the 0.02 eV that the coupling takes from the gap in r²SCAN+rVV10 on this structure.", "The coupling changes the ground state's gap by at most a third, and on average narrows its direct gaps by under a third of the least one, so the bands are taken not to be inverted by it.", "The remaining notes are on the crystal's structure and ground state.", "The crystal's relaxation began in space group C2/m with 12 atoms in the primitive cell, and didn't keep that symmetry."]}, "run_times": {"this_property": ["HSE06 single point with band energies, 5 runs (12 atoms, 3×3×3 k-mesh, spin-polarised): from 52 s (bands at 7 k-points) to 2.2 min (bands at 15 k-points) on 16 vCPUs (Intel Xeon), summing to 7.3 min.", "PBEsol+U single point, 2 runs (12 atoms, 8 k-points, spin-polarised): 12 s each on 4 vCPUs (Intel Xeon).", "PBEsol+U search for the lowest filling of the orbitals (12 atoms, 8 k-points, spin-polarised, light settings): 13 s on 4 vCPUs (Intel Xeon).", "Together these used 2.0 vCPU-hours."]}}